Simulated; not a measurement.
{"formula": "RbMgScBr6", "space_group": "P-31c", "property": "effective masses", "method": {"name": "r²SCAN+rVV10 without spin–orbit coupling or phonons, as the bare bands' conductivity masses, averaged over each edge's carriers at 300 K", "program": "The DFT code and BoltzTraP2 26.3.1"}, "notes": ["A carrier's mass is the harmonic mean over directions.", "The distance to the next band is the least at one k-point, among the states within 0.1 eV of the edge.", "A density-of-states mass gives the effective density of states at 300 K, and can lie under the conductivity mass where a band isn't parabolic.", "Values are capped at 50 mₑ. A heavier mass is only rough, and the interpolation's noise can make it far too light.", "The remaining notes are on the crystal's structure and ground state.", "The gap of a halide in r²SCAN+rVV10 is typically 25 to 35% too narrow, by our tests."], "caution": "Some of these results are doubtful; see the notes after them.", "structure": {"cell": {"a": 6.862, "c": 14.996}, "sites": [["Rb", "2b", 0, 0, 0], ["Mg", "2c", "1/3", "2/3", 0.25], ["Sc", "2d", "2/3", "1/3", 0.25], ["Br", "12i", 0.0017, 0.3703, 0.6479]], "relaxed_in": "r²SCAN+rVV10", "starting_structure": "a calculated one from the Alexandria database"}, "values": {"electron_mass_mₑ": 23, "electron_masses_by_direction_mₑ": {"in the ab plane": 17, "along c": "over 50"}, "electron_density_of_states_mass_mₑ": 9.9, "effective_density_of_conduction_states_at_300_K_per_cm3": 7.8e+20, "conduction_bottom_at": "Γ", "distance_to_the_next_conduction_band_eV": 0.0, "hole_mass_mₑ": 3.7, "hole_masses_by_direction_mₑ": {"in the ab plane": 2.6, "along c": 22}, "hole_density_of_states_mass_mₑ": 9.4, "effective_density_of_valence_states_at_300_K_per_cm3": 7.2e+20, "valence_top_at": "M", "distance_to_the_next_valence_band_eV": 0.0}, "ground_state": {"method": "r²SCAN+rVV10", "program": "dft", "energy_above_hull_meV_per_atom": 28, "magnetic_order": "none"}, "notes_on_the_results": {"notes": ["Electrons, whose edge lies at Γ: 17.1 mₑ in the ab plane and 64 along c, with a harmonic mean of 22.7. Their density-of-states mass, with all bands and valleys, is 9.90 mₑ. At the edge's own wavevector, the next band lies 0.02 eV higher. Among the states within 0.1 eV of the edge, that vertical distance falls to zero.", "The valence band comes within 0.02 eV of its top at Γ too."], "on_the_method": {"known_error": "We have no test on bands as narrow as its electrons' and holes', whose masses depend strongly on the functional, and whose real carriers often hop as small polarons."}}, "run_times": {"this_property": ["r²SCAN+rVV10 single point with band energies, 5 runs (18 atoms, 32 k-points): from 7 s (bands at 17 k-points) to 39 s (bands at 320 k-points) on 16 vCPUs, summing to 1.9 min.", "BoltzTraP2, band interpolation and Boltzmann transport (18 atoms, 16 bands, 90 irreducible k-points): 5 s on 4 vCPUs (AMD EPYC).", "Together these used 31 vCPU-minutes."]}}